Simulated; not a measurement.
{"formula": "Ca3Pt2In", "space_group": "Immm", "property": "Bader charges", "method": {"name": "r²SCAN, with Bader's analysis of the density", "program": "our DFT code", "known_error": "In our tests on over 100 crystals, our DFT code's and VASP's mean charges of an element differed by 0.01 e in the median, and by about 0.3 e at most, in perchlorates, where our DFT code's match a calculation with all the electrons."}, "notes": ["Sites are numbered by element in the order of the structure's list, and are given only where an element's atoms differ by 0.05 e or more.", "A Bader charge is not an oxidation state: in a salt it's usually smaller, and in an alloy it also counts how the atoms share the space.", "Our own script averages the atoms' charges, and gives any maximum of the density on a bond between two like atoms of a non-metal or metalloid to those atoms.", "Electrons between the atoms, as in an electride, count as an atom's unless the density has a maximum there.", "The values leave out spin–orbit coupling."], "values": {"mean_charges_e": {"Ca": 1.35, "Pt": -1.85, "In": -0.34}, "charges_of_unlike_sites_e": {"Ca1": 1.28, "Ca2": 1.38}, "mean_basin_volumes_Å3": {"Ca": 14.4, "Pt": 37.8, "In": 27.6}}, "structure": {"cell": {"a": 4.24, "b": 4.501, "c": 15.339}, "sites": [["Ca", "2a", 0, 0, 0], ["Ca", "4j", 0.5, 0, 0.3204], ["Pt", "4j", 0.5, 0, 0.1271], ["In", "2c", 0.5, 0.5, 0]], "relaxed_in": "r²SCAN", "starting_structure": "a calculated one from the Alexandria database"}, "ground_state": {"method": "r²SCAN", "program": "our DFT code", "energy_above_hull_meV_per_atom": 104, "magnetic_order": "none"}, "run_times": {"this_property": ["Our DFT code, r²SCAN single point with Bader charges (6 atoms, 576 k-points): 30 s on 4 vCPUs (Intel Xeon)."]}}